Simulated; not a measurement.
{"formula": "Li2O2", "space_group": "Pnma", "property": "Seebeck coefficient against doping and temperature", "of": {"carriers": "electrons"}, "method": {"name": "Boltzmann equation at a constant relaxation time, on r²SCAN's bands with spin–orbit coupling", "program": "The DFT code and BoltzTraP2 26.3.1", "known_error": "In our only tests with gaps over 1 eV in r²SCAN, on three oxides and TiCoSb, whose gaps reach 2.2 eV, it fell short of all 14 measured coefficients, typically by a third."}, "notes": ["BoltzTraP2 interpolated the bands from 482 k-points that symmetry leaves distinct, and misses further points near the edges by about 1 meV.", "Each mass is that of one parabolic band with as many electrons and the same conductivity or Seebeck coefficient.", "While one sign of carrier conducts, the coefficient depends on how the relaxation time changes with energy, and not on its length. The second set of values has scattering in proportion to the density of states, which in doped crystals missed measurements by more, nearly always falling short, and sometimes had the wrong sign.", "Doping only moves the Fermi level in the static crystal's bands, which is crude at 10²¹ per cm³. Phonon drag and polarons are left out, and whether the crystal can be so doped or so heated isn't calculated.", "The remaining notes are on the crystal's structure and ground state.", "The gap in r²SCAN is typically 20 to 30% too narrow, by our tests."], "caution": "Some of these results are doubtful; see the notes after them.", "values": {"net_doping_per_cm3": [1e+18, 1e+19, 1e+20, 1e+21], "seebeck_coefficient_microvolt_per_K": {"300 K": [-738, -540, -342, -149], "600 K": [-806, -608, -410, -214], "900 K": [-841, -643, -444, -246]}, "seebeck_coefficient_with_scattering_by_density_of_states_microvolt_per_K": {"300 K": [-719, -521, -324, -136], "600 K": [-797, -599, -401, -209], "900 K": [-849, -650, -452, -259]}, "seebeck_coefficient_by_axis_microvolt_per_K": {"a": {"300 K": [-721, -523, -324, -127], "600 K": [-764, -566, -367, -165], "900 K": [-784, -585, -386, -184]}, "b": {"300 K": [-739, -541, -343, -150], "600 K": [-807, -609, -410, -214], "900 K": [-842, -643, -445, -247]}, "c": {"300 K": [-637, -439, -241, -59], "600 K": [-710, -512, -314, -122], "900 K": [-749, -550, -352, -156]}}, "conductivity_over_relaxation_time_1e18_per_ohm_m_s": {"300 K": [0.034, 0.34, 3.4, 34], "600 K": [0.034, 0.34, 3.4, 34], "900 K": [0.033, 0.33, 3.3, 33]}, "conductivity_over_relaxation_time_by_axis_1e18_per_ohm_m_s": {"a": {"300 K": [0.0018, 0.018, 0.18, 1.7], "600 K": [0.0014, 0.014, 0.14, 1.3], "900 K": [0.0011, 0.011, 0.11, 1.0]}, "b": {"300 K": [0.1, 1.0, 10, 100], "600 K": [0.1, 1.0, 10, 100], "900 K": [0.099, 0.99, 9.9, 98]}, "c": {"300 K": [8.9e-05, 0.00088, 0.0081, 0.041], "600 K": [3.9e-05, 0.00039, 0.0038, 0.027], "900 K": [2.5e-05, 0.00025, 0.0024, 0.02]}}, "fermi_level_above_the_conduction_band_bottom_eV": {"300 K": [-0.16, -0.1, -0.04, 0.04], "600 K": [-0.37, -0.25, -0.13, 0.0], "900 K": [-0.59, -0.42, -0.23, -0.04]}, "conductivity_mass_in_electron_masses": {"300 K": [0.82, 0.82, 0.82, 0.82], "600 K": [0.83, 0.83, 0.83, 0.84], "900 K": [0.85, 0.85, 0.85, 0.85]}, "seebeck_mass_in_electron_masses": {"300 K": [6.7, 6.7, 6.6, 6.1], "600 K": [5.6, 5.6, 5.6, 5.4], "900 K": [4.9, 4.9, 4.9, 4.7]}, "highest_power_factor_over_relaxation_time_1e10_W_per_m_K2_s": {"300 K": 77, "600 K": 150, "900 K": 200}, "doping_at_that_power_factor_per_cm3": {"300 K": 9e+20, "600 K": 1e+21, "900 K": 1e+21}, "seebeck_coefficient_at_that_power_factor_microvolt_per_K": {"300 K": -162, "600 K": -214, "900 K": -246}, "gap_of_these_bands_eV": 2.67}, "structure": {"cell": {"a": 5.306, "b": 3.955, "c": 6.134}, "sites": [["Li", "4c", 0.0693, 0.25, 0.1373], ["Li", "4c", 0.0981, 0.25, 0.6104], ["O", "8d", 0.2489, 0.5588, 0.3765]], "relaxed_in": "r²SCAN", "starting_structure": "a calculated one from the Alexandria database"}, "ground_state": {"method": "r²SCAN", "program": "dft", "energy_above_hull_meV_per_atom": 15, "magnetic_order": "none"}, "notes_on_the_results": {"notes": ["The bands have a gap of 2.67 eV, against a gap of 2.68 eV without spin–orbit coupling.", "Within 0.3 eV of their bottom, the conduction bands have minima at the zone-boundary point k = (0, 0.5, 0) (one valley, shared by 2 bands) and at the zone-boundary point k = (0.5, 0.5, 0) (one valley, shared by 2 bands, 0.09 eV higher). Here k is in the reciprocal axes of the conventional cell. Valleys with a barrier of under 15 meV between them count as one.", "The values without an axis are for grains of all orientations side by side. It can conduct under 5% as well along a and along c as it does at best, so the coefficient there is of little use.", "The highest power factor is sought among the dopings of 10¹⁷ to 10²¹ per cm³ that give the coefficient the carriers' own sign, and leave the Fermi level within 0.5 eV of the gap. At 600 and 900 K it is still rising at one of those limits.", "The remaining notes are on the crystal's structure and ground state.", "The crystal lies 15 meV per atom above another structure of this formula, one from the Materials Project in space group P6_3/mmc."]}, "run_times": {"this_property": ["r²SCAN+SOC single point with band energies, 3 runs (16 atoms, 72 k-points): from 12 s (bands at 60 k-points) to 25 s (bands at 248 k-points) on 16 vCPUs (AMD EPYC), summing to 57 s.", "BoltzTraP2, band interpolation and Boltzmann transport (16 atoms, 10 bands, 482 irreducible k-points): 7 s on 4 vCPUs (AMD EPYC).", "BoltzTraP2, band interpolation and search for valleys (16 atoms, 10 bands, 482 irreducible k-points): 4 s on 4 vCPUs (AMD EPYC).", "Together these used 16 vCPU-minutes."]}}